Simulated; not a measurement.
{"formula": "Mg2RhIr2Zn5", "space_group": "P4/mbm", "property": "orbital make-up of the electronic states", "method": {"name": "r²SCAN, with Löwdin's projections of the states", "program": "our DFT code", "known_error": "In our tests on 61 crystals, our DFT code and VASP agreed within 0.05 eV on a centre and 1 point on a share nine times in ten, but another choice of orbitals often changes a share by 10 to 60% of itself, and typically moves a centre by 0.1 eV, or by 0.3 for an early metal's d and 0.7 for a metal's p."}, "notes": ["Our DFT code projects the states on free atoms' orbitals, made orthogonal by Löwdin's method, and our own script averages over energy, so counts and shares are approximate.", "A shell's centre is the mean energy of the middle 80% of its filled states, over all its element's atoms, and its marks are the means around their 10% and 90% points. Its count includes its share of the bonds, so a formally empty shell has one too.", "In our tests against measurement (in arXiv:1505.05245 and arXiv:2007.11150), r²SCAN put the d states of Zn and Cd 1.6 to 3.2 eV too high.", "Energies are from the Fermi level, and states are counted down to −12 eV, or −17 for Zn 3d. A shell may have gaps between its marks, so its centre is a mean and needn't be a level. Weight in a distant band can pull a mark far out, and the centre too.", "Densities of states are of both spins, and are converged to about 5%, except beside narrow peaks and in dips. Those at the Fermi level are averaged over about 0.1 eV, so beside a steep edge they take in its tail.", "These states are calculated without spin–orbit coupling, which would split Ir 5d."], "caution": "Some of these results are doubtful; see the notes after them.", "structure": {"cell": {"a": 8.901, "c": 3.889}, "sites": [["Mg", "4g", 0.1702, 0.6702, 0], ["Rh", "2a", 0, 0, 0], ["Ir", "4g", 0.3737, 0.8737, 0], ["Zn", "2c", 0, 0.5, 0.5], ["Zn", "8j", 0.0705, 0.1946, 0.5]], "relaxed_in": "r²SCAN", "starting_structure": "a calculated one from the Alexandria database"}, "values": {"filled_shells": {"Rh 4d": {"electrons_per_atom": 8.8, "centre_eV": -2.04, "lower_mark_eV": -4.0, "upper_mark_eV": -0.8}, "Ir 5d": {"electrons_per_atom": 8.7, "centre_eV": -2.54, "lower_mark_eV": -5.0, "upper_mark_eV": -1.1}, "Zn 3d": {"electrons_per_atom": 10.0, "centre_eV": -7.43, "lower_mark_eV": -7.9, "upper_mark_eV": -6.9}}, "states_at_the_fermi_level_per_eV_per_atom": 0.34, "mean_states_per_eV_per_atom_in_ranges_from_the_fermi_level": {"−1.5 to 0 eV": 0.58, "−0.3 to 0 eV": 0.38, "0 to 0.3 eV": 0.29, "0 to 1.5 eV": 0.32}, "shares_at_the_fermi_level_percent": {"Ir 5d": 22, "Rh 4d": 19, "Zn 3d": 1, "the rest": 58}, "states_at_the_fermi_level_per_eV_per_atom_of_its_element": {"Rh 4d": 0.65, "Ir 5d": 0.38, "Zn 3d": 0.009}}, "ground_state": {"method": "r²SCAN", "program": "our DFT code", "energy_above_hull_meV_per_atom": 78, "magnetic_order": "none"}, "notes_on_the_results": {"notes": ["Within 1.5 eV of the Fermi level the density of states, per eV and atom and averaged over about 0.1 eV, is highest (1.04) at −1.15 eV. Within 1.5 eV of the Fermi level it is lowest (0.23) at −0.60 eV.", "The rest of the states lies in shells that aren't named, such as most elements' outer s, or in no orbital, as between the atoms. At the Fermi level it is so large that the named shells are a poor description. Most metals' empty p shells aren't projected on, so their neighbours' counts and shares take in part of that weight."]}, "run_times": {"this_property": ["Our DFT code, r²SCAN single point with density of states (20 atoms, 144 k-points, 1,088-point k-mesh for the density of states): 73 s on 16 vCPUs (Intel Xeon)."]}}